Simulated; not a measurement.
{"formula": "Ag2Mg(SeO3)2", "space_group": "C2/m", "property": "relaxed structure and formation energy", "method": {"name": "r²SCAN", "program": "dft", "known_error": "On oxides and halides in our tests, it missed measured formation enthalpies by 0.07 eV per atom and volumes by 1% on average. Its competing phases and elements may have used any of our builds. Put on one zero, their energies agreed within 0.13 meV per atom in nine of ten, but about one magnetic run in fifty ended in another state."}, "notes": ["A learned potential took the relaxation's first steps, and DFT finished it. No distortion of lower symmetry was looked for, except any that an order of spins or orbitals brings, so the crystal may be unstable against one.", "The hull is built from a list of measured and predicted phases of these elements, in the same method. Most of those were relaxed by a learned potential and then loosely by DFT, which in a few left the potential's cell as it was.", "In our tests the cohesive energies of 22 transition metals missed by 0.4 eV per atom on average, and a compound carries its elements' errors in proportion.", "A label such as O1 counts that element's sites, in the structure's order.", "The formation energy is relative to fcc Ag, hcp Mg, trigonal Se and O₂ molecules.", "Our list of phases has no other structure of this formula, so none was compared.", "r²SCAN puts Cu's and Ag's filled d levels too high, so such a compound's gap is typically 0.8 to 1.5 eV too narrow, and can close."], "caution": "Some of these results are doubtful; see the notes after them.", "structure": {"cell": {"a": 8.417, "b": 5.568, "c": 6.634, "beta": 112.99}, "sites": [["Ag", "4i", 0.1791, 0, 0.6004], ["Mg", "2a", 0, 0, 0], ["Se", "4i", 0.4137, 0, 0.248], ["O", "4i", 0.2497, 0, 0.0043], ["O", "8j", 0.0478, 0.2628, 0.2495]], "relaxed_in": "r²SCAN", "before_relaxation": {"source": "a calculated one from the Alexandria database", "space_group": "C2/m", "cell": {"a": 8.648, "b": 5.66, "c": 6.777, "beta": 114.42}, "sites": [["Ag", "4i", 0.179, 0, 0.6036], ["Mg", "2a", 0, 0, 0], ["Se", "4i", 0.4176, 0, 0.249], ["O", "4i", 0.2474, 0, 0.0059], ["O", "8j", 0.0506, 0.2629, 0.2494]]}}, "values": {"formation_energy_eV_per_atom": -1.042, "energy_above_hull_meV_per_atom": 78, "cohesive_energy_eV_per_atom": 3.73, "band_gap_eV": 2.65, "gap_is_direct": true, "least_direct_gap_eV": 2.65, "density_g_per_cm3": 5.73, "volume_Å3_per_atom": 13.01, "magnetic_order": "none", "dimensions_of_bonding": 3, "is_polar": false, "nearest_neighbours_Å": {"Se–O": 1.67, "Mg–O": 2.09, "Ag–O": 2.5}, "neighbours": {"Ag": "7 O at 2.50 to 2.88 Å, 1 Ag at 2.78 Å and 3 Se (2 at 3.16 and 1 at 3.17 Å) [1 more Se at 3.60 Å]", "Mg": "6 O (2 at 2.09 and 4 at 2.13 Å) [MgO₆ octahedron, angles 84 to 96°]", "Se": "3 O (1 at 1.67 and 2 at 1.73 Å) and 3 Ag (2 at 3.16 and 1 at 3.17 Å)", "O1": "1 Se at 1.67 Å, 1 Mg at 2.09 Å and 1 Ag at 2.51 Å", "O2": "1 Se at 1.73 Å, 1 Mg at 2.13 Å and 3 Ag (1 at 2.50, 1 at 2.60 and 1 at 2.88 Å)"}, "shortest_distances_of_other_pairs_Å": {"Ag–Mg": 3.52}, "lowest_mixture_of_other_formulas": [{"formula": "Ag2SeO3", "space_group": "P2_1/c", "share_of_atoms": 0.545, "formation_energy_eV_per_atom": -0.561, "structure_is_from": "the Materials Project"}, {"formula": "MgSeO3", "space_group": "C2/c", "share_of_atoms": 0.455, "formation_energy_eV_per_atom": -1.79, "structure_is_by_analogy": true}], "energy_above_that_mixture_meV_per_atom": 78}, "notes_on_the_results": {"notes": ["In a separate calculation of its elastic constants at 0 K, a strain lowered the structure's energy, so it came out mechanically unstable. These values are for it undistorted.", "Through its 7 O, Ag shares faces with 1 Ag and 1 Mg, edges with 2 Ag, 1 Mg and 1 Se, and corners with 4 Ag, 2 Mg and 5 Se. Through its 6 O, Mg shares faces with 2 Ag, edges with 2 Ag, and corners with 4 Ag and 6 Se. Through its 3 O, Se shares an edge with 1 Ag, and corners with 5 Ag and 3 Mg.", "No moments survive from a start with parallel spins.", "The band gap is direct, at Γ."]}, "run_times": {"relaxation_and_ground_state": ["The learned potential PET-MAD, first guess at the structure, which DFT may not use (11 atoms): 14 s on 4 vCPUs (AMD EPYC).", "r²SCAN single point, 2 runs (11 atoms): 12 s (75 k-points, spin-polarised) and 19 s (297 k-points) on 4 vCPUs (AMD EPYC).", "r²SCAN relaxation (11 atoms, 75 k-points, 8 steps): 16 s on 4 vCPUs (AMD EPYC).", "r²SCAN single point with band energies, 2 runs (11 atoms, 75 k-points): 8 s (bands at 13 k-points) and 17 s (bands at 114 k-points) on 4 vCPUs (AMD EPYC).", "Together these used 5.7 vCPU-minutes."]}}